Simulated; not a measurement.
{"material": "amorphous Ca₀.₇Y₀.₃O₁.₁₅ on 4H-SiC", "family": "amorphous insulators on GaN and silicon carbide", "design": {"channel": "4H-SiC", "host": "Ca", "guest": "Y", "share": 0.3, "nitrogen": 0}, "what": "one periodic stack of amorphous Ca₀.₇Y₀.₃O₁.₁₅ and 4H-SiC(0001), with two interfaces", "formula": "Ca33Y14C120H24O66Si120", "method": "Quenched from the melt with the learned potential PET-MAD, and partly relaxed in r²SCAN with the channel's inner planes held. The barriers use this stack's line-up, HSE06 edges for the channel, and dielectric-dependent PBE0 edges for the vibrating glass. The channel is two mirrored halves, whose backs are capped with hydrogen and face each other across a gap.", "check_against_measurements": {"summary": "Barriers for holes were compared with 18 photoemission values from three groups, mostly of simple oxides on GaN. A change of insulator within one group's values was 0.63 eV off, against 1.03 eV for predicting no change, but among the metal oxides alone it was hardly better than predicting no change. Barriers for electrons failed the same check (1.6 eV off, no better than no change), and oxynitrides, the interface's own dipole and the other properties are unchecked.", "properties": {"barrier for holes": {"bar": "missed, with an error in a change of 0.63 eV, where 0.5 was allowed and predicting no change gives 1.03", "least_change_taken_as_resolved": "0.65 eV"}}, "failed": {"barrier for electrons": "an error in a change of 1.63 eV, against a bar of 0.50 and 1.60 for predicting no change"}}, "known_limit": "Against 12 measured cases on GaN and SiC, ten of this method's conduction edges were within about 0.8 eV, as often high as low. MgO's was about 3 eV too low, and that of an oxide of Al and Ti 1.5 eV too high. So a change in the barrier for electrons between insulators was no better than predicting none.", "caveats": ["By our own rule, a cell is partly crystallised if its cations' strongest Bragg peak is over half a perfect crystal's. Glassy ones have 0.15 to 0.4 of it, and some lie between.", "The hybrid's gaps of these glasses can miss those of real films by about 2 eV either way. Silica's is 9.9 eV against a measured 8.9 (Afanas'ev and Stesmans, 2000), and MgO's barriers on GaN are 2.3 eV for holes and 0.1 for electrons, against a measured 1.2 and 2.8 (Supardan and colleagues, 2019)."], "quench_ps": 13.8, "partly_crystallised": false, "strongest_bragg_peak_of_the_cations": 0.486, "barriers_ev": {"electrons": -0.474, "holes": 2.482}, "r2scan_gap_at_one_k_point_ev": 0.503, "largest_force_left_ev_angstrom": 0.133, "structure_from_learned_potential": {"lattice_angstrom": [[9.228, 5.328, 0.0], [-9.228, 5.328, 0.0], [0.0, 0.0, 51.136]], "sites_fractional": [["Si", 0.9997, 0.5015, 0.5364], ["Si", 0.1619, 0.8366, 0.5368], ["Si", 0.9932, 0.0012, 0.5361], ["Si", 0.163, 0.3316, 0.5314], ["Si", 0.3268, 0.6657, 0.5362], ["Si", 0.3328, 0.1644, 0.5375], ["Si", 0.4944, 0.4984, 0.5367], ["Si", 0.6643, 0.832, 0.5367], ["Si", 0.4963, 0.9937, 0.5356], ["Si", 0.6618, 0.3303, 0.5367], ["Si", 0.8286, 0.664, 0.5371], ["Si", 0.8285, 0.1672, 0.5363], ["C", 0.163, 0.6691, 0.5237], ["C", 0.3307, 0.9992, 0.5238], ["C", 0.1658, 0.1647, 0.5237], ["C", 0.3302, 0.5002, 0.5233], ["C", 0.4962, 0.8283, 0.5233], ["C", 0.4961, 0.3323, 0.5242], ["C", 0.6622, 0.6639, 0.524], ["C", 0.8289, 0.0007, 0.5234], ["C", 0.662, 0.1647, 0.5235], ["C", 0.8309, 0.4974, 0.5242], ["C", 0.9947, 0.8338, 0.5241], ["C", 0.9969, 0.3336, 0.5232], ["Si", 0.1661, 0.6678, 0.487], ["Si", 0.3329, 0.9999, 0.487], ["Si", 0.1669, 0.166, 0.4865], ["Si", 0.3335, 0.5006, 0.4863], ["Si", 0.4994, 0.8324, 0.4868], ["Si", 0.4996, 0.3331, 0.4872], ["Si", 0.666, 0.6661, 0.4872], ["Si", 0.832, 0.9997, 0.4869], ["Si", 0.6657, 0.1662, 0.4869], ["Si", 0.8328, 0.4996, 0.4872], ["Si", 0.9987, 0.8331, 0.4872], ["Si", 0.9992, 0.3334, 0.4863], ["C", 0.1667, 0.5, 0.4745], ["C", 0.3333, 0.8333, 0.4745], ["C", 0.1667, 1.0, 0.4745], ["C", 0.3333, 0.3333, 0.4745], ["C", 0.5, 0.6667, 0.4745], ["C", 0.5, 0.1667, 0.4745], ["C", 0.6667, 0.5, 0.4745], ["C", 0.8333, 0.8333, 0.4745], ["C", 0.6667, 1.0, 0.4745], ["C", 0.8333, 0.3333, 0.4745], ["C", 0.0, 0.6667, 0.4745], ["C", 0.0, 0.1667, 0.4745], ["Si", 0.1667, 0.5, 0.4374], ["Si", 0.3333, 0.8333, 0.4374], ["Si", 0.1667, 1.0, 0.4374], ["Si", 0.3333, 0.3333, 0.4374], ["Si", 0.5, 0.6667, 0.4374], ["Si", 0.5, 0.1667, 0.4374], ["Si", 0.6667, 0.5, 0.4374], ["Si", 0.8333, 0.8333, 0.4374], ["Si", 0.6667, 1.0, 0.4374], ["Si", 0.8333, 0.3333, 0.4374], ["Si", 0.0, 0.6667, 0.4374], ["Si", 0.0, 0.1667, 0.4374], ["C", 0.1667, 0.6667, 0.4251], ["C", 0.3333, 0.0, 0.4251], ["C", 0.1667, 0.1667, 0.4251], ["C", 0.3333, 0.5, 0.4251], ["C", 0.5, 0.8333, 0.4251], ["C", 0.5, 0.3333, 0.4251], ["C", 0.6667, 0.6667, 0.4251], ["C", 0.8333, 0.0, 0.4251], ["C", 0.6667, 0.1667, 0.4251], ["C", 0.8333, 0.5, 0.4251], ["C", 0.0, 0.8333, 0.4251], ["C", 0.0, 0.3333, 0.4251], ["Si", 0.1667, 0.6667, 0.3882], ["Si", 0.3333, 0.0, 0.3882], ["Si", 0.1667, 0.1667, 0.3882], ["Si", 0.3333, 0.5, 0.3882], ["Si", 0.5, 0.8333, 0.3882], ["Si", 0.5, 0.3333, 0.3882], ["Si", 0.6667, 0.6667, 0.3882], ["Si", 0.8333, 0.0, 0.3882], ["Si", 0.6667, 0.1667, 0.3882], ["Si", 0.8333, 0.5, 0.3882], ["Si", 0.0, 0.8333, 0.3882], ["Si", 0.0, 0.3333, 0.3882], ["C", 1.0, 0.5, 0.376], ["C", 0.1667, 0.8333, 0.376], ["C", 0.0, 0.0, 0.376], ["C", 0.1667, 0.3333, 0.376], ["C", 0.3333, 0.6667, 0.376], ["C", 0.3333, 0.1667, 0.376], ["C", 0.5, 0.5, 0.376], ["C", 0.6667, 0.8333, 0.376], ["C", 0.5, 1.0, 0.376], ["C", 0.6667, 0.3333, 0.376], ["C", 0.8333, 0.6667, 0.376], ["C", 0.8333, 0.1667, 0.376], ["Si", 1.0, 0.5, 0.339], ["Si", 0.1667, 0.8333, 0.339], ["Si", 0.0, 0.0, 0.339], ["Si", 0.1667, 0.3333, 0.339], ["Si", 0.3333, 0.6667, 0.339], ["Si", 0.3333, 0.1667, 0.339], ["Si", 0.5, 0.5, 0.339], ["Si", 0.6667, 0.8333, 0.339], ["Si", 0.5, 1.0, 0.339], ["Si", 0.6667, 0.3333, 0.339], ["Si", 0.8333, 0.6667, 0.339], ["Si", 0.8333, 0.1667, 0.339], ["C", 0.1667, 0.6667, 0.3266], ["C", 0.3333, 0.0, 0.3266], ["C", 0.1667, 0.1667, 0.3266], ["C", 0.3333, 0.5, 0.3266], ["C", 0.5, 0.8333, 0.3266], ["C", 0.5, 0.3333, 0.3266], ["C", 0.6667, 0.6667, 0.3266], ["C", 0.8333, 0.0, 0.3266], ["C", 0.6667, 0.1667, 0.3266], ["C", 0.8333, 0.5, 0.3266], ["C", 0.0, 0.8333, 0.3266], ["C", 0.0, 0.3333, 0.3266], ["H", 0.1667, 0.6667, 0.3057], ["H", 0.3333, 0.0, 0.3057], ["H", 0.1667, 0.1667, 0.3057], ["H", 0.3333, 0.5, 0.3057], ["H", 0.5, 0.8333, 0.3057], ["H", 0.5, 0.3333, 0.3057], ["H", 0.6667, 0.6667, 0.3057], ["H", 0.8333, 0.0, 0.3057], ["H", 0.6667, 0.1667, 0.3057], ["H", 0.8333, 0.5, 0.3057], ["H", 0.0, 0.8333, 0.3057], ["H", 0.0, 0.3333, 0.3057], ["Si", 0.9978, 0.5014, 0.9991], ["Si", 0.1642, 0.832, 0.9982], ["Si", 0.0061, 0.0087, 0.0004], ["Si", 0.1736, 0.3427, 0.9993], ["Si", 0.3399, 0.673, 0.9991], ["Si", 0.3343, 0.1655, 0.9978], ["Si", 0.5032, 0.5039, 0.9993], ["Si", 0.6773, 0.8423, 0.0004], ["Si", 0.504, 0.0021, 0.9995], ["Si", 0.669, 0.3361, 0.9992], ["Si", 0.8319, 0.6658, 0.9989], ["Si", 0.8415, 0.1708, 0.0001], ["C", 0.1685, 0.6678, 0.0109], ["C", 0.3339, 0.9991, 0.011], ["C", 0.1738, 0.1739, 0.0119], ["C", 0.3392, 0.5068, 0.0121], ["C", 0.5055, 0.8375, 0.0119], ["C", 0.5009, 0.3344, 0.0109], ["C", 0.6691, 0.6696, 0.0119], ["C", 0.8394, 0.0059, 0.0133], ["C", 0.6704, 0.1695, 0.0115], ["C", 0.8334, 0.5017, 0.0121], ["C", 0.9999, 0.8346, 0.0113], ["C", 0.0043, 0.3387, 0.0121], ["Si", 0.1669, 0.6668, 0.0485], ["Si", 0.3331, 0.9997, 0.0485], ["Si", 0.1684, 0.1683, 0.0488], ["Si", 0.3344, 0.5012, 0.049], ["Si", 0.5007, 0.8339, 0.049], ["Si", 0.4997, 0.3333, 0.0485], ["Si", 0.6671, 0.667, 0.049], ["Si", 0.8343, 0.001, 0.0496], ["Si", 0.6673, 0.1672, 0.0488], ["Si", 0.8333, 0.5003, 0.049], ["Si", 0.9999, 0.8332, 0.0486], ["Si", 0.0008, 0.3344, 0.049], ["C", 0.1667, 0.5, 0.0614], ["C", 0.3333, 0.8333, 0.0614], ["C", 0.1667, 1.0, 0.0614], ["C", 0.3333, 0.3333, 0.0614], ["C", 0.5, 0.6667, 0.0614], ["C", 0.5, 0.1667, 0.0614], ["C", 0.6667, 0.5, 0.0614], ["C", 0.8333, 0.8333, 0.0614], ["C", 0.6667, 1.0, 0.0614], ["C", 0.8333, 0.3333, 0.0614], ["C", 0.0, 0.6667, 0.0614], ["C", 0.0, 0.1667, 0.0614], ["Si", 0.1667, 0.5, 0.0985], ["Si", 0.3333, 0.8333, 0.0985], ["Si", 0.1667, 1.0, 0.0985], ["Si", 0.3333, 0.3333, 0.0985], ["Si", 0.5, 0.6667, 0.0985], ["Si", 0.5, 0.1667, 0.0985], ["Si", 0.6667, 0.5, 0.0985], ["Si", 0.8333, 0.8333, 0.0985], ["Si", 0.6667, 1.0, 0.0985], ["Si", 0.8333, 0.3333, 0.0985], ["Si", 0.0, 0.6667, 0.0985], ["Si", 0.0, 0.1667, 0.0985], ["C", 0.1667, 0.6667, 0.1108], ["C", 0.3333, 0.0, 0.1108], ["C", 0.1667, 0.1667, 0.1108], ["C", 0.3333, 0.5, 0.1108], ["C", 0.5, 0.8333, 0.1108], ["C", 0.5, 0.3333, 0.1108], ["C", 0.6667, 0.6667, 0.1108], ["C", 0.8333, 0.0, 0.1108], ["C", 0.6667, 0.1667, 0.1108], ["C", 0.8333, 0.5, 0.1108], ["C", 0.0, 0.8333, 0.1108], ["C", 0.0, 0.3333, 0.1108], ["Si", 0.1667, 0.6667, 0.1477], ["Si", 0.3333, 0.0, 0.1477], ["Si", 0.1667, 0.1667, 0.1477], ["Si", 0.3333, 0.5, 0.1477], ["Si", 0.5, 0.8333, 0.1477], ["Si", 0.5, 0.3333, 0.1477], ["Si", 0.6667, 0.6667, 0.1477], ["Si", 0.8333, 0.0, 0.1477], ["Si", 0.6667, 0.1667, 0.1477], ["Si", 0.8333, 0.5, 0.1477], ["Si", 0.0, 0.8333, 0.1477], ["Si", 0.0, 0.3333, 0.1477], ["C", 1.0, 0.5, 0.1599], ["C", 0.1667, 0.8333, 0.1599], ["C", 0.0, 0.0, 0.1599], ["C", 0.1667, 0.3333, 0.1599], ["C", 0.3333, 0.6667, 0.1599], ["C", 0.3333, 0.1667, 0.1599], ["C", 0.5, 0.5, 0.1599], ["C", 0.6667, 0.8333, 0.1599], ["C", 0.5, 1.0, 0.1599], ["C", 0.6667, 0.3333, 0.1599], ["C", 0.8333, 0.6667, 0.1599], ["C", 0.8333, 0.1667, 0.1599], ["Si", 1.0, 0.5, 0.197], ["Si", 0.1667, 0.8333, 0.197], ["Si", 0.0, 0.0, 0.197], ["Si", 0.1667, 0.3333, 0.197], ["Si", 0.3333, 0.6667, 0.197], ["Si", 0.3333, 0.1667, 0.197], ["Si", 0.5, 0.5, 0.197], ["Si", 0.6667, 0.8333, 0.197], ["Si", 0.5, 1.0, 0.197], ["Si", 0.6667, 0.3333, 0.197], ["Si", 0.8333, 0.6667, 0.197], ["Si", 0.8333, 0.1667, 0.197], ["C", 0.1667, 0.6667, 0.2093], ["C", 0.3333, 0.0, 0.2093], ["C", 0.1667, 0.1667, 0.2093], ["C", 0.3333, 0.5, 0.2093], ["C", 0.5, 0.8333, 0.2093], ["C", 0.5, 0.3333, 0.2093], ["C", 0.6667, 0.6667, 0.2093], ["C", 0.8333, 0.0, 0.2093], ["C", 0.6667, 0.1667, 0.2093], ["C", 0.8333, 0.5, 0.2093], ["C", 0.0, 0.8333, 0.2093], ["C", 0.0, 0.3333, 0.2093], ["H", 0.1667, 0.6667, 0.2302], ["H", 0.3333, 0.0, 0.2302], ["H", 0.1667, 0.1667, 0.2302], ["H", 0.3333, 0.5, 0.2302], ["H", 0.5, 0.8333, 0.2302], ["H", 0.5, 0.3333, 0.2302], ["H", 0.6667, 0.6667, 0.2302], ["H", 0.8333, 0.0, 0.2302], ["H", 0.6667, 0.1667, 0.2302], ["H", 0.8333, 0.5, 0.2302], ["H", 0.0, 0.8333, 0.2302], ["H", 0.0, 0.3333, 0.2302], ["O", 0.6285, 0.0416, 0.9064], ["Ca", 0.5644, 0.9107, 0.7151], ["Y", 0.9609, 0.0469, 0.8328], ["O", 0.4936, 0.9786, 0.5669], ["Ca", 0.4408, 0.3327, 0.9379], ["O", 0.6717, 0.3364, 0.9668], ["Y", 0.484, 0.1069, 0.5973], ["Ca", 0.2106, 0.2545, 0.7067], ["O", 0.311, 0.6498, 0.5677], ["O", 0.9305, 0.5765, 0.6207], ["O", 0.3911, 0.6835, 0.7334], ["O", 0.9468, 0.962, 0.6253], ["Ca", 0.5363, 0.7226, 0.7702], ["Y", 0.13, 0.6783, 0.5967], ["Ca", 0.7082, 0.5068, 0.6569], ["O", 0.0655, 0.2523, 0.8587], ["O", 0.9106, 0.2544, 0.6273], ["Ca", 0.5314, 0.828, 0.8835], ["O", 0.3164, 0.0253, 0.897], ["O", 0.7778, 0.3605, 0.6785], ["O", 0.9431, 0.9144, 0.7993], ["O", 0.0134, 0.0256, 0.9692], ["Ca", 0.6989, 0.8258, 0.6525], ["Ca", 0.0397, 0.1922, 0.9413], ["O", 0.1342, 0.0685, 0.6759], ["Y", 0.2104, 0.8085, 0.8741], ["O", 0.5817, 0.9715, 0.6209], ["Ca", 0.3718, 0.5138, 0.6519], ["O", 0.0107, 0.5019, 0.5683], ["O", 0.89, 0.1673, 0.8082], ["O", 0.2624, 0.6045, 0.6198], ["Ca", 0.3426, 0.7479, 0.816], ["O", 0.4291, 0.9184, 0.8541], ["O", 0.0745, 0.4568, 0.7288], ["O", 0.3804, 0.4112, 0.7335], ["Ca", 0.2225, 0.6183, 0.7015], ["O", 0.1493, 0.3818, 0.6737], ["O", 0.983, 0.5022, 0.9669], ["O", 0.9621, 0.0079, 0.9086], ["Y", 0.6502, 0.5136, 0.5952], ["Ca", 0.3569, 0.1792, 0.6522], ["O", 0.2846, 0.6839, 0.8975], ["O", 0.8226, 0.6538, 0.9665], ["O", 0.2655, 0.3191, 0.911], ["O", 0.6047, 0.31, 0.6211], ["O", 0.5581, 0.888, 0.796], ["Ca", 0.3294, 0.9686, 0.9419], ["Ca", 0.0172, 0.4832, 0.6529], ["O", 0.0044, 0.1359, 0.732], ["Ca", 0.8174, 0.0217, 0.5953], ["O", 0.4788, 0.0792, 0.674], ["Ca", 0.965, 0.3635, 0.834], ["Ca", 0.2534, 0.4251, 0.5912], ["Y", 0.235, 0.4662, 0.7543], ["O", 0.3536, 0.6841, 0.9666], ["O", 0.7673, 0.9385, 0.858], ["Y", 0.0278, 0.1663, 0.6506], ["Ca", 0.1833, 0.4371, 0.8889], ["O", 0.6354, 0.314, 0.9157], ["Ca", 0.9745, 0.8512, 0.945], ["Ca", 0.6576, 0.0407, 0.8276], ["O", 0.1518, 0.8251, 0.966], ["Ca", 0.5396, 0.6056, 0.7108], ["O", 0.1549, 0.844, 0.5686], ["Ca", 0.9914, 0.7666, 0.8215], ["Ca", 0.0323, 0.833, 0.6576], ["O", 0.3354, 0.1542, 0.9656], ["Ca", 0.7018, 0.1534, 0.6525], ["Ca", 0.837, 0.3519, 0.5964], ["O", 0.1141, 0.6614, 0.8375], ["O", 0.0413, 0.9035, 0.8569], ["Y", 0.5806, 0.2522, 0.7018], ["O", 0.4843, 0.3879, 0.6777], ["O", 0.8346, 0.1853, 0.5675], ["O", 0.3296, 0.1551, 0.5695], ["O", 0.2765, 0.966, 0.6209], ["O", 0.8187, 0.6513, 0.5684], ["O", 0.9951, 0.0213, 0.5674], ["Ca", 0.8954, 0.9337, 0.7065], ["O", 0.6946, 0.8542, 0.9686], ["O", 0.5072, 0.5115, 0.9668], ["Y", 0.5556, 0.1588, 0.8831], ["O", 0.7056, 0.8327, 0.7351], ["O", 0.9323, 0.6933, 0.9094], ["O", 0.6696, 0.8362, 0.5681], ["O", 0.6505, 0.3244, 0.5686], ["Y", 0.8331, 0.5062, 0.9369], ["Ca", 0.4919, 0.7615, 0.5968], ["O", 0.8519, 0.1732, 0.9681], ["O", 0.6286, 0.7169, 0.906], ["Y", 0.1369, 0.0297, 0.5982], ["O", 0.6606, 0.1442, 0.7242], ["O", 0.1492, 0.7135, 0.6691], ["O", 0.9775, 0.3479, 0.9155], ["O", 0.5811, 0.6191, 0.6242], ["O", 0.2254, 0.2463, 0.6206], ["O", 0.4728, 0.727, 0.6765], ["Y", 0.5417, 0.6986, 0.9453], ["Ca", 0.8968, 0.257, 0.7125], ["O", 0.7448, 0.2351, 0.8564], ["Ca", 0.3712, 0.853, 0.6523], ["Ca", 0.8651, 0.026, 0.7694], ["Ca", 0.1624, 0.5309, 0.9433], ["O", 0.5118, 0.0049, 0.9669], ["O", 0.4765, 0.4929, 0.5686], ["Y", 0.6887, 0.1649, 0.9443], ["Y", 0.8429, 0.8122, 0.8874], ["Ca", 0.8596, 0.1516, 0.887], ["O", 0.8072, 0.7329, 0.6762], ["Ca", 0.1736, 0.1219, 0.8867], ["O", 0.1822, 0.3646, 0.9678], ["O", 0.8177, 0.0488, 0.676], ["O", 0.3151, 0.5733, 0.7905]]}, "structure_after_r2scan": {"lattice_angstrom": [[9.228, 5.328, 0.0], [-9.228, 5.328, 0.0], [0.0, 0.0, 51.136]], "sites_fractional": [["Si", 0.0019, 0.5022, 0.5365], ["Si", 0.1636, 0.8367, 0.537], ["Si", 0.9957, 0.0012, 0.5363], ["Si", 0.1639, 0.3304, 0.5278], ["Si", 0.3282, 0.6655, 0.5362], ["Si", 0.3374, 0.1649, 0.5375], ["Si", 0.4971, 0.498, 0.5368], ["Si", 0.6678, 0.8318, 0.5367], ["Si", 0.4976, 0.9916, 0.5358], ["Si", 0.6645, 0.3297, 0.5367], ["Si", 0.8306, 0.6635, 0.5374], ["Si", 0.8292, 0.1658, 0.5366], ["C", 0.1648, 0.6694, 0.5239], ["C", 0.3327, 0.9988, 0.524], ["C", 0.1685, 0.1647, 0.524], ["C", 0.3314, 0.4993, 0.5236], ["C", 0.4984, 0.8272, 0.5236], ["C", 0.499, 0.3329, 0.5244], ["C", 0.6642, 0.6635, 0.5242], ["C", 0.8316, 0.001, 0.5237], ["C", 0.6631, 0.1636, 0.5239], ["C", 0.8328, 0.4972, 0.5244], ["C", 0.9963, 0.8337, 0.5245], ["C", 0.9978, 0.3329, 0.5235], ["Si", 0.1663, 0.6682, 0.487], ["Si", 0.3335, 0.9999, 0.4871], ["Si", 0.1674, 0.1655, 0.486], ["Si", 0.334, 0.5008, 0.4859], ["Si", 0.4997, 0.8323, 0.4869], ["Si", 0.5004, 0.3331, 0.4872], ["Si", 0.6665, 0.6659, 0.4873], ["Si", 0.8321, 0.9994, 0.487], ["Si", 0.6656, 0.1657, 0.487], ["Si", 0.8332, 0.4998, 0.4873], ["Si", 0.9985, 0.8328, 0.4873], ["Si", 0.9986, 0.3332, 0.4859], ["C", 0.1667, 0.5, 0.4745], ["C", 0.3333, 0.8333, 0.4745], ["C", 0.1667, 1.0, 0.4745], ["C", 0.3333, 0.3333, 0.4745], ["C", 0.5, 0.6667, 0.4745], ["C", 0.5, 0.1667, 0.4745], ["C", 0.6667, 0.5, 0.4745], ["C", 0.8333, 0.8333, 0.4745], ["C", 0.6667, 1.0, 0.4745], ["C", 0.8333, 0.3333, 0.4745], ["C", 0.0, 0.6667, 0.4745], ["C", 0.0, 0.1667, 0.4745], ["Si", 0.1667, 0.5, 0.4374], ["Si", 0.3333, 0.8333, 0.4374], ["Si", 0.1667, 1.0, 0.4374], ["Si", 0.3333, 0.3333, 0.4374], ["Si", 0.5, 0.6667, 0.4374], ["Si", 0.5, 0.1667, 0.4374], ["Si", 0.6667, 0.5, 0.4374], ["Si", 0.8333, 0.8333, 0.4374], ["Si", 0.6667, 1.0, 0.4374], ["Si", 0.8333, 0.3333, 0.4374], ["Si", 0.0, 0.6667, 0.4374], ["Si", 0.0, 0.1667, 0.4374], ["C", 0.1667, 0.6667, 0.4251], ["C", 0.3333, 0.0, 0.4251], ["C", 0.1667, 0.1667, 0.4251], ["C", 0.3333, 0.5, 0.4251], ["C", 0.5, 0.8333, 0.4251], ["C", 0.5, 0.3333, 0.4251], ["C", 0.6667, 0.6667, 0.4251], ["C", 0.8333, 0.0, 0.4251], ["C", 0.6667, 0.1667, 0.4251], ["C", 0.8333, 0.5, 0.4251], ["C", 0.0, 0.8333, 0.4251], ["C", 0.0, 0.3333, 0.4251], ["Si", 0.1667, 0.6667, 0.3882], ["Si", 0.3333, 0.0, 0.3882], ["Si", 0.1667, 0.1667, 0.3882], ["Si", 0.3333, 0.5, 0.3882], ["Si", 0.5, 0.8333, 0.3882], ["Si", 0.5, 0.3333, 0.3882], ["Si", 0.6667, 0.6667, 0.3882], ["Si", 0.8333, 0.0, 0.3882], ["Si", 0.6667, 0.1667, 0.3882], ["Si", 0.8333, 0.5, 0.3882], ["Si", 0.0, 0.8333, 0.3882], ["Si", 0.0, 0.3333, 0.3882], ["C", 1.0, 0.5, 0.376], ["C", 0.1667, 0.8333, 0.376], ["C", 0.0, 0.0, 0.376], ["C", 0.1667, 0.3333, 0.376], ["C", 0.3333, 0.6667, 0.376], ["C", 0.3333, 0.1667, 0.376], ["C", 0.5, 0.5, 0.376], ["C", 0.6667, 0.8333, 0.376], ["C", 0.5, 1.0, 0.376], ["C", 0.6667, 0.3333, 0.376], ["C", 0.8333, 0.6667, 0.376], ["C", 0.8333, 0.1667, 0.376], ["Si", 1.0, 0.5, 0.339], ["Si", 0.1667, 0.8333, 0.339], ["Si", 0.0, 0.0, 0.339], ["Si", 0.1667, 0.3333, 0.339], ["Si", 0.3333, 0.6667, 0.339], ["Si", 0.3333, 0.1667, 0.339], ["Si", 0.5, 0.5, 0.339], ["Si", 0.6667, 0.8333, 0.339], ["Si", 0.5, 1.0, 0.339], ["Si", 0.6667, 0.3333, 0.339], ["Si", 0.8333, 0.6667, 0.339], ["Si", 0.8333, 0.1667, 0.339], ["C", 0.1667, 0.6667, 0.3266], ["C", 0.3333, 0.0, 0.3266], ["C", 0.1667, 0.1667, 0.3266], ["C", 0.3333, 0.5, 0.3266], ["C", 0.5, 0.8333, 0.3266], ["C", 0.5, 0.3333, 0.3266], ["C", 0.6667, 0.6667, 0.3266], ["C", 0.8333, 0.0, 0.3266], ["C", 0.6667, 0.1667, 0.3266], ["C", 0.8333, 0.5, 0.3266], ["C", 0.0, 0.8333, 0.3266], ["C", 0.0, 0.3333, 0.3266], ["H", 0.1667, 0.6667, 0.3057], ["H", 0.3333, 0.0, 0.3057], ["H", 0.1667, 0.1667, 0.3057], ["H", 0.3333, 0.5, 0.3057], ["H", 0.5, 0.8333, 0.3057], ["H", 0.5, 0.3333, 0.3057], ["H", 0.6667, 0.6667, 0.3057], ["H", 0.8333, 0.0, 0.3057], ["H", 0.6667, 0.1667, 0.3057], ["H", 0.8333, 0.5, 0.3057], ["H", 0.0, 0.8333, 0.3057], ["H", 0.0, 0.3333, 0.3057], ["Si", 0.9992, 0.5003, 0.9997], ["Si", 0.1636, 0.8313, 0.9987], ["Si", 0.003, 0.0041, 0.0004], ["Si", 0.1698, 0.3357, 0.9992], ["Si", 0.3378, 0.6696, 0.9998], ["Si", 0.332, 0.1644, 0.9992], ["Si", 0.5012, 0.5005, 0.9995], ["Si", 0.6759, 0.8409, 0.0011], ["Si", 0.5008, 0.9992, 0.0004], ["Si", 0.6676, 0.3325, 0.9996], ["Si", 0.8321, 0.6659, 0.9995], ["Si", 0.8349, 0.1674, 0.0006], ["C", 0.1681, 0.6669, 0.0113], ["C", 0.3321, 0.9977, 0.0117], ["C", 0.1697, 0.1697, 0.0123], ["C", 0.3357, 0.5018, 0.0119], ["C", 0.5035, 0.8346, 0.0123], ["C", 0.5007, 0.3332, 0.0112], ["C", 0.6675, 0.6674, 0.0119], ["C", 0.8381, 0.0044, 0.0135], ["C", 0.667, 0.167, 0.0124], ["C", 0.8333, 0.5002, 0.012], ["C", 0.9989, 0.8329, 0.0117], ["C", 0.0022, 0.3356, 0.0119], ["Si", 0.1669, 0.6667, 0.0487], ["Si", 0.3326, 0.9993, 0.0488], ["Si", 0.1673, 0.1674, 0.049], ["Si", 0.3336, 0.5001, 0.0489], ["Si", 0.5004, 0.8333, 0.0492], ["Si", 0.4999, 0.3332, 0.0487], ["Si", 0.6668, 0.6665, 0.049], ["Si", 0.8343, 0.0009, 0.0496], ["Si", 0.6665, 0.1667, 0.0492], ["Si", 0.8332, 0.4999, 0.049], ["Si", 0.9997, 0.833, 0.0488], ["Si", 0.0006, 0.3337, 0.0489], ["C", 0.1667, 0.5, 0.0614], ["C", 0.3333, 0.8333, 0.0614], ["C", 0.1667, 1.0, 0.0614], ["C", 0.3333, 0.3333, 0.0614], ["C", 0.5, 0.6667, 0.0614], ["C", 0.5, 0.1667, 0.0614], ["C", 0.6667, 0.5, 0.0614], ["C", 0.8333, 0.8333, 0.0614], ["C", 0.6667, 1.0, 0.0614], ["C", 0.8333, 0.3333, 0.0614], ["C", 0.0, 0.6667, 0.0614], ["C", 0.0, 0.1667, 0.0614], ["Si", 0.1667, 0.5, 0.0985], ["Si", 0.3333, 0.8333, 0.0985], ["Si", 0.1667, 1.0, 0.0985], ["Si", 0.3333, 0.3333, 0.0985], ["Si", 0.5, 0.6667, 0.0985], ["Si", 0.5, 0.1667, 0.0985], ["Si", 0.6667, 0.5, 0.0985], ["Si", 0.8333, 0.8333, 0.0985], ["Si", 0.6667, 1.0, 0.0985], ["Si", 0.8333, 0.3333, 0.0985], ["Si", 0.0, 0.6667, 0.0985], ["Si", 0.0, 0.1667, 0.0985], ["C", 0.1667, 0.6667, 0.1108], ["C", 0.3333, 0.0, 0.1108], ["C", 0.1667, 0.1667, 0.1108], ["C", 0.3333, 0.5, 0.1108], ["C", 0.5, 0.8333, 0.1108], ["C", 0.5, 0.3333, 0.1108], ["C", 0.6667, 0.6667, 0.1108], ["C", 0.8333, 0.0, 0.1108], ["C", 0.6667, 0.1667, 0.1108], ["C", 0.8333, 0.5, 0.1108], ["C", 0.0, 0.8333, 0.1108], ["C", 0.0, 0.3333, 0.1108], ["Si", 0.1667, 0.6667, 0.1477], ["Si", 0.3333, 0.0, 0.1477], ["Si", 0.1667, 0.1667, 0.1477], ["Si", 0.3333, 0.5, 0.1477], ["Si", 0.5, 0.8333, 0.1477], ["Si", 0.5, 0.3333, 0.1477], ["Si", 0.6667, 0.6667, 0.1477], ["Si", 0.8333, 0.0, 0.1477], ["Si", 0.6667, 0.1667, 0.1477], ["Si", 0.8333, 0.5, 0.1477], ["Si", 0.0, 0.8333, 0.1477], ["Si", 0.0, 0.3333, 0.1477], ["C", 1.0, 0.5, 0.1599], ["C", 0.1667, 0.8333, 0.1599], ["C", 0.0, 0.0, 0.1599], ["C", 0.1667, 0.3333, 0.1599], ["C", 0.3333, 0.6667, 0.1599], ["C", 0.3333, 0.1667, 0.1599], ["C", 0.5, 0.5, 0.1599], ["C", 0.6667, 0.8333, 0.1599], ["C", 0.5, 1.0, 0.1599], ["C", 0.6667, 0.3333, 0.1599], ["C", 0.8333, 0.6667, 0.1599], ["C", 0.8333, 0.1667, 0.1599], ["Si", 1.0, 0.5, 0.197], ["Si", 0.1667, 0.8333, 0.197], ["Si", 0.0, 0.0, 0.197], ["Si", 0.1667, 0.3333, 0.197], ["Si", 0.3333, 0.6667, 0.197], ["Si", 0.3333, 0.1667, 0.197], ["Si", 0.5, 0.5, 0.197], ["Si", 0.6667, 0.8333, 0.197], ["Si", 0.5, 1.0, 0.197], ["Si", 0.6667, 0.3333, 0.197], ["Si", 0.8333, 0.6667, 0.197], ["Si", 0.8333, 0.1667, 0.197], ["C", 0.1667, 0.6667, 0.2093], ["C", 0.3333, 0.0, 0.2093], ["C", 0.1667, 0.1667, 0.2093], ["C", 0.3333, 0.5, 0.2093], ["C", 0.5, 0.8333, 0.2093], ["C", 0.5, 0.3333, 0.2093], ["C", 0.6667, 0.6667, 0.2093], ["C", 0.8333, 0.0, 0.2093], ["C", 0.6667, 0.1667, 0.2093], ["C", 0.8333, 0.5, 0.2093], ["C", 0.0, 0.8333, 0.2093], ["C", 0.0, 0.3333, 0.2093], ["H", 0.1667, 0.6667, 0.2302], ["H", 0.3333, 0.0, 0.2302], ["H", 0.1667, 0.1667, 0.2302], ["H", 0.3333, 0.5, 0.2302], ["H", 0.5, 0.8333, 0.2302], ["H", 0.5, 0.3333, 0.2302], ["H", 0.6667, 0.6667, 0.2302], ["H", 0.8333, 0.0, 0.2302], ["H", 0.6667, 0.1667, 0.2302], ["H", 0.8333, 0.5, 0.2302], ["H", 0.0, 0.8333, 0.2302], ["H", 0.0, 0.3333, 0.2302], ["O", 0.5608, 0.974, 0.9092], ["Ca", 0.6168, 0.9447, 0.7071], ["Y", 0.8821, 0.9947, 0.8325], ["O", 0.4938, 0.9707, 0.5672], ["Ca", 0.385, 0.3204, 0.938], ["O", 0.6759, 0.3319, 0.9671], ["Y", 0.4988, 0.1106, 0.5964], ["Ca", 0.2498, 0.2626, 0.7053], ["O", 0.3129, 0.6469, 0.5679], ["O", 0.955, 0.5825, 0.6218], ["O", 0.4145, 0.6962, 0.7341], ["O", 0.9623, 0.9622, 0.6255], ["Ca", 0.499, 0.802, 0.772], ["Y", 0.1448, 0.6792, 0.5958], ["Ca", 0.7303, 0.5082, 0.6556], ["O", 0.979, 0.1975, 0.8579], ["O", 0.939, 0.2609, 0.6264], ["Ca", 0.4606, 0.7593, 0.886], ["O", 0.2315, 0.9624, 0.8998], ["O", 0.8083, 0.3662, 0.6777], ["O", 0.9401, 0.9152, 0.7984], ["O", 0.0066, 0.0118, 0.9689], ["Ca", 0.7256, 0.8251, 0.6513], ["Ca", 0.9985, 0.1665, 0.9426], ["O", 0.1543, 0.0672, 0.6754], ["Y", 0.1272, 0.7432, 0.8803], ["O", 0.6004, 0.9745, 0.6206], ["Ca", 0.3993, 0.5147, 0.6535], ["O", 0.016, 0.502, 0.5683], ["O", 0.7926, 0.0989, 0.8084], ["O", 0.28, 0.6061, 0.6207], ["Ca", 0.2727, 0.6808, 0.8217], ["O", 0.3599, 0.8571, 0.8599], ["O", 0.1065, 0.467, 0.731], ["O", 0.4141, 0.4227, 0.7322], ["Ca", 0.2478, 0.6281, 0.7024], ["O", 0.1691, 0.3808, 0.6749], ["O", 0.992, 0.5027, 0.9671], ["O", 0.9041, 0.9636, 0.9086], ["Y", 0.6531, 0.5082, 0.5942], ["Ca", 0.3788, 0.1723, 0.6522], ["O", 0.2121, 0.6173, 0.9001], ["O", 0.8271, 0.6557, 0.9668], ["O", 0.1903, 0.2803, 0.9104], ["O", 0.6255, 0.3066, 0.6218], ["O", 0.4041, 0.8778, 0.8003], ["Ca", 0.3292, 0.9838, 0.9435], ["Ca", 0.049, 0.4901, 0.6521], ["O", 0.0422, 0.1458, 0.7308], ["Ca", 0.831, 0.0228, 0.5948], ["O", 0.5129, 0.0751, 0.6758], ["Ca", 0.8627, 0.2969, 0.8346], ["Ca", 0.2623, 0.4241, 0.5929], ["Y", 0.2759, 0.4769, 0.7541], ["O", 0.3496, 0.6743, 0.9672], ["O", 0.6921, 0.8746, 0.8588], ["Y", 0.0513, 0.1683, 0.65], ["Ca", 0.085, 0.3792, 0.889], ["O", 0.5216, 0.2172, 0.9191], ["Ca", 0.9816, 0.8465, 0.9431], ["Ca", 0.5641, 0.9866, 0.8302], ["O", 0.1517, 0.8251, 0.9666], ["Ca", 0.5744, 0.6365, 0.7151], ["O", 0.1591, 0.8451, 0.5691], ["Ca", 0.0244, 0.7932, 0.8191], ["Ca", 0.0555, 0.8298, 0.6564], ["O", 0.329, 0.1567, 0.9674], ["Ca", 0.7264, 0.1609, 0.6507], ["Ca", 0.8497, 0.3544, 0.5966], ["O", 0.0502, 0.6145, 0.8404], ["O", 0.9842, 0.873, 0.8564], ["Y", 0.6151, 0.2617, 0.7013], ["O", 0.5022, 0.3738, 0.6772], ["O", 0.8363, 0.1841, 0.5679], ["O", 0.3382, 0.1581, 0.5697], ["O", 0.2939, 0.9667, 0.6212], ["O", 0.8227, 0.6504, 0.5689], ["O", 0.0067, 0.0275, 0.5678], ["Ca", 0.9303, 0.9448, 0.7044], ["O", 0.696, 0.8548, 0.9693], ["O", 0.5033, 0.5065, 0.9669], ["Y", 0.4703, 0.0795, 0.8856], ["O", 0.738, 0.8645, 0.7338], ["O", 0.9153, 0.6681, 0.9076], ["O", 0.6789, 0.837, 0.5682], ["O", 0.6556, 0.3228, 0.569], ["Y", 0.8326, 0.4987, 0.9411], ["Ca", 0.5001, 0.7692, 0.595], ["O", 0.8327, 0.1667, 0.9689], ["O", 0.5831, 0.6648, 0.9066], ["Y", 0.1496, 0.0263, 0.5976], ["O", 0.7009, 0.1616, 0.7246], ["O", 0.1758, 0.7177, 0.6697], ["O", 0.8839, 0.2864, 0.9165], ["O", 0.6024, 0.6102, 0.6263], ["O", 0.2439, 0.2454, 0.6211], ["O", 0.5009, 0.732, 0.6766], ["Y", 0.5425, 0.6999, 0.947], ["Ca", 0.9385, 0.2736, 0.7114], ["O", 0.6628, 0.1727, 0.8588], ["Ca", 0.3947, 0.8514, 0.6516], ["Ca", 0.8899, 0.025, 0.7647], ["Ca", 0.1691, 0.5188, 0.9437], ["O", 0.504, 0.9981, 0.9683], ["O", 0.478, 0.4925, 0.569], ["Y", 0.6681, 0.15, 0.9424], ["Y", 0.7927, 0.7664, 0.8871], ["Ca", 0.7817, 0.0825, 0.8876], ["O", 0.834, 0.7369, 0.6762], ["Ca", 0.1129, 0.0799, 0.8862], ["O", 0.1745, 0.344, 0.9671], ["O", 0.8345, 0.0496, 0.676], ["O", 0.343, 0.5839, 0.7908]]}, "definitions": "The barrier for holes is the channel's valence edge less the insulator's, and that for electrons is the insulator's conduction edge less the channel's. By our own rule, the glass's valence edge passes over one filled level for every 20 anions, which in oxides usually puts it 0.2 to 0.7 eV under the highest, and with nitrogen can put it further. Its conduction edge passes over up to as many empty levels that are spread over fewer than ten atoms.", "run_times": ["r²SCAN and HSE06 on the channel's crystal (8 atoms): 8 s on 16 vCPUs (Intel Xeon).", "melt, quench and vibrations of the glass with PET-MAD, 6 runs (101 atoms): 681 to 1,760 s each on 4 vCPUs (AMD EPYC, Intel Xeon).", "r²SCAN relaxation of the glass in the DFT code, 6 runs (101 atoms): 188 to 1,106 s each on 16 vCPUs (Intel Xeon).", "levels of the glass in the DFT code, once with HSE06 and twice with dielectric-dependent PBE0, 6 runs (101 atoms): 273 to 957 s each on 16 vCPUs (Intel Xeon).", "melt and quench of the insulator on the channel with PET-MAD, 10 runs (281 atoms): 476 to 1,694 s each on 16 vCPUs (AMD EPYC, Intel Xeon).", "r²SCAN relaxation of the stack in the DFT code, 10 runs (377 atoms): 290 to 853 s each on 16 vCPUs (Intel Xeon)."]}